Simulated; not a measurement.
{"series": "Adatoms on two layers of pseudomorphic Ag on Ru(0001)", "what_changes": "the adatom", "about": "These values are gathered from the members' own records, and the series may have further members that aren't given here. A pair of members is compared in the methods that have both. The methods disagree on it if two put it in opposite orders, each by more than any stated margin, and it's otherwise too close to tell if one is within that margin. Signs are counted likewise. A percentage is null where the mean size is within the margin. Agreement between methods doesn't show that they're right.", "quantities": [{"quantity": "adsorption energy, in eV", "methods_and_checks": ["Plane-wave PAW in the DFT code. Sites and paths were searched on a learned potential that was corrected to each member's first method, and were converged in every semilocal one, while any hybrid's values are single points. An adsorption energy is from the clean slab and the free atom, and is negative where the atom binds. Against 26 measured adsorption energies of metal atoms, nearly all on metals, r²SCAN+rVV10's median error is 26% (0.53 eV; always guessing the measured median gives 15%), and it binds too strongly in 21. That misses our mark of 10%."], "members": [{"member": "Co", "note": "Its own record lists a doubt, and the adatom is only metastable on the surface. A rearranged structure has an adsorption energy of -3.33 eV in r²SCAN+rVV10. In RPBE its slab has a lower, reconstructed top layer, from which any adsorption energy counts.", "r²SCAN+rVV10": -2.717, "PBEsol": -2.77}, {"member": "Cu", "note": "Its own record lists a doubt, and the adatom is only metastable on the surface. In RPBE its slab has a lower, reconstructed top layer, from which any adsorption energy counts.", "r²SCAN+rVV10": -2.804, "PBEsol": -2.713, "RPBE": -2.32}, {"member": "Mo", "note": "Its own record lists a doubt, and the adatom is only metastable on the surface. A rearranged structure has an adsorption energy of -2.23 eV in r²SCAN+rVV10. In RPBE its slab has a lower, reconstructed top layer, from which any adsorption energy counts.", "r²SCAN+rVV10": -2.034, "PBEsol": -2.288, "RPBE": -2.093}, {"member": "Ru", "note": "Its own record lists a doubt, and the adatom is only metastable on the surface. A rearranged structure has an adsorption energy of -3.12 eV in r²SCAN+rVV10. In RPBE its slab has a lower, reconstructed top layer, from which any adsorption energy counts.", "r²SCAN+rVV10": -2.749, "PBEsol": -3.136}, {"member": "Ag", "note": "Its own record lists a doubt, and the adatom is only metastable on the surface. In RPBE its slab has a lower, reconstructed top layer, from which any adsorption energy counts.", "r²SCAN+rVV10": -2.427, "PBEsol": -2.29, "RPBE": -1.867}, {"member": "W", "note": "Its own record lists a doubt, and the adatom is only metastable on the surface. A rearranged structure has an adsorption energy of -2.98 eV in r²SCAN+rVV10. In RPBE its slab has a lower, reconstructed top layer, from which any adsorption energy counts.", "r²SCAN+rVV10": -2.642, "PBEsol": -2.856, "RPBE": -2.534}], "agreement": {"margin": 0.02, "all methods": {"on_each_member's_sign": {"agree": 6, "disagree": 0}, "on_each_pair's_order": {"agree": 10, "disagree": 5}}, "PBEsol against r²SCAN+rVV10": {"on_each_member's_sign": {"agree": 6, "disagree": 0}, "on_each_pair's_order": {"agree": 10, "disagree": 4, "too_close_to_tell": 1}, "mean_difference": -0.113, "mean_absolute_difference_as_percent_of_the_mean_size": 7.4, "mean_absolute_difference_in_changes_between_members_as_percent_of_their_mean_size": 78.0}, "RPBE against r²SCAN+rVV10": {"on_each_member's_sign": {"agree": 4, "disagree": 0}, "on_each_pair's_order": {"agree": 4, "disagree": 2}, "mean_difference": 0.273, "mean_absolute_difference_as_percent_of_the_mean_size": 12.2, "mean_absolute_difference_in_changes_between_members_as_percent_of_their_mean_size": 88.4}}}, {"quantity": "barrier for hopping, in the easiest direction, in eV", "methods_and_checks": ["Plane-wave PAW in the DFT code. Sites and paths were searched on a learned potential that was corrected to each member's first method, and were converged in every semilocal one, while any hybrid's values are single points. A barrier for hopping is the highest saddle on the lowest route that was found from the adatom's lowest site to a copy of it, less that site's energy. On flat faces, mostly of metals, r²SCAN+rVV10's barriers have a median error of 26% against 87 measurements, which misses our mark of 20%. No strained, capped, alloyed or partly covered metal was among them."], "members": [{"member": "Mo", "note": "Its own record lists a doubt, and the adatom is only metastable on the surface. A rearranged structure has an adsorption energy of -2.23 eV in r²SCAN+rVV10. In RPBE its slab has a lower, reconstructed top layer, from which any adsorption energy counts.", "r²SCAN+rVV10": 0.015, "PBEsol": 0.035}, {"member": "Ru", "note": "Its own record lists a doubt, and the adatom is only metastable on the surface. A rearranged structure has an adsorption energy of -3.12 eV in r²SCAN+rVV10. In RPBE its slab has a lower, reconstructed top layer, from which any adsorption energy counts.", "r²SCAN+rVV10": 0.038, "PBEsol": 0.053}], "agreement": {"margin": 0.02, "PBEsol against r²SCAN+rVV10": {"on_each_member's_sign": {"agree": 1, "disagree": 0, "too_close_to_tell": 1}, "on_each_pair's_order": {"agree": 0, "disagree": 0, "too_close_to_tell": 1}, "mean_difference": 0.0175, "mean_absolute_difference_as_percent_of_the_mean_size": 66.0, "mean_absolute_difference_in_changes_between_members_as_percent_of_their_mean_size": 21.7}}}]}